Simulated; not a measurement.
{"formula": "Pb3BiV3O12", "space_group": "Cc", "property": "relaxed structure and ground state", "method": {"name": "r²SCAN0", "program": "dft", "in_general": "The crystal is relaxed with density functional theory in a plane-wave PAW code, using r²SCAN0, a hybrid of r²SCAN with a quarter of exact exchange, with spin. DFT starts from a learned potential's guess (PET-MAD or PET-OMat) where that lies near the starting structure, and from the starting structure too where the guess goes far. A few collinear magnetic orders are tried wherever a moment survives, and the relaxation keeps the starting symmetry unless such an order lowers it. All this is at 0 K, for perfectly ordered crystals, without zero-point energy, spin–orbit coupling, a Hubbard U or long-range dispersion forces. Here r²SCAN relaxes each crystal first and searches its magnetic orders. r²SCAN0 then relaxes it again on a coarser k-mesh, and its energy is corrected to the usual mesh by the change that r²SCAN shows between the two. In HSE06, where we tested it, that leaves an error of about 2 meV per atom in an insulator, and up to 20 in a metal. Where both functionals give a crystal no moments and a gap of over 0.15 eV, and r²SCAN shows that the coarser mesh displaces its structure, that is corrected in the same way.", "caveats": ["Here k is in the reciprocal axes of the conventional cell. r²SCAN0 is meant for wide gaps. In our tests, those that it put under 5 eV were 0.8 eV too wide on average.", "Spin–orbit coupling, which is left out, may narrow this gap. In our tests on 266 insulators with bismuth, pooled over methods from PBE and r²SCAN to hybrids and G₀W₀, it took 0.45 eV off the gap in the median, and up to 1.7.", "The real crystal is cubic, with Pb and Bi mixed on one site. This is an ordered model of it."]}, "structure": {"cell": {"a": 10.761, "b": 15.214, "c": 9.309, "beta": 125.29}, "sites": [["Pb", "4a", 0, -0.0007, 0], ["Pb", "4a", 0.085, 0.4197, 0.3438], ["Pb", "4a", 0.0934, 0.2504, 0.679], ["Bi", "4a", 0.3403, 0.1627, 0.3437], ["V", "4a", 0.2532, 0.3719, 0.096], ["V", "4a", 0.3141, 0.0627, 0.9672], ["V", "4a", 0.4432, 0.3103, 0.7119], ["O", "4a", 0.0491, 0.1162, 0.1881], ["O", "4a", 0.0687, 0.3477, 0.9214], ["O", "4a", 0.1511, 0.079, 0.7708], ["O", "4a", 0.2545, 0.3279, 0.5675], ["O", "4a", 0.26, 0.4032, 0.2731], ["O", "4a", 0.2844, 0.0776, 0.1282], ["O", "4a", 0.3152, 0.4556, 0.036], ["O", "4a", 0.3621, 0.2809, 0.1486], ["O", "4a", 0.3806, 0.0422, 0.4839], ["O", "4a", 0.4436, 0.1332, 0.9918], ["O", "4a", 0.4814, 0.2076, 0.6729], ["O", "4a", 0.4873, 0.3202, 0.9167]], "relaxed_in": "r²SCAN0", "starting_structure": "a calculated one from the Materials Project", "before_relaxation": {"space_group": "Cc", "cell": {"a": 11.003, "b": 15.57, "c": 9.503, "beta": 125.3}, "sites": [["Pb", "4a", 0, 0.0002, 0], ["Pb", "4a", 0.0864, 0.4191, 0.3472], ["Pb", "4a", 0.0964, 0.2487, 0.6815], ["Bi", "4a", 0.3428, 0.1626, 0.3451], ["V", "4a", 0.2538, 0.3735, 0.096], ["V", "4a", 0.3171, 0.0626, 0.9686], ["V", "4a", 0.4443, 0.3114, 0.7163], ["O", "4a", 0.055, 0.116, 0.1949], ["O", "4a", 0.0702, 0.3467, 0.9161], ["O", "4a", 0.1553, 0.0787, 0.7672], ["O", "4a", 0.2532, 0.3279, 0.5711], ["O", "4a", 0.2575, 0.405, 0.2728], ["O", "4a", 0.2792, 0.0784, 0.1244], ["O", "4a", 0.314, 0.4598, 0.0364], ["O", "4a", 0.3662, 0.2824, 0.1552], ["O", "4a", 0.3874, 0.0427, 0.491], ["O", "4a", 0.4486, 0.1339, 0.9962], ["O", "4a", 0.4806, 0.208, 0.675], ["O", "4a", 0.4862, 0.3248, 0.9222]]}}, "values": {"volume_Å3_per_atom": 16.37, "density_g_per_cm3": 6.28, "band_gap_eV": 4.8, "least_direct_gap_eV": 4.93, "magnetic_order": "none"}, "notes_on_the_results": {"notes": ["Relaxed Pb₃BiV₃O₁₂: space group Cc, 38 atoms in the primitive cell, 16.37 Å³ per atom, 6.28 g/cm³", "Neighbours: Pb1 has 6 O at 2.30 to 2.83 Å. Pb2 and Pb3 have 6 O (3 at 2.28 to 2.39 and 3 at 2.70 to 2.84 Å). Bi has 6 O (3 at 2.13 to 2.16 and 3 at 2.61 to 2.68 Å) [BiO₃ trigonal pyramid]. V1, V2 and V3 have 4 O at 1.67 to 1.73 Å [VO₄ tetrahedron]. O1, O8 and O11 have 1 V at 1.69 to 1.71 Å, 1 Pb at 2.33 to 2.39 Å and 1 Bi at 2.61 to 2.68 Å. O2, O6 and O9 have 1 V at 1.72 to 1.73 Å, 1 Bi at 2.13 to 2.16 Å (V–O–Bi 143 to 144°) and 1 Pb at 2.81 to 2.84 Å. O3, O4, O5, O7, O10 and O12 have 1 V at 1.67 to 1.69 Å and 2 Pb (1 at 2.28 to 2.38 and 1 at 2.65 to 2.82 Å). The shortest Bi–V distance is 3.67 Å and Pb–V 3.67 Å.", "Formation energy: −2.090 eV per atom, from fcc Pb (space group Fm-3m), rhombohedral Bi (space group R-3m), bcc V (space group Im-3m) and O₂ molecules.", "Magnetism: no moments.", "r²SCAN had relaxed the crystal to 16.52 Å³ per atom.", "Band gap (r²SCAN0): 4.80 eV, indirect, from the zone-boundary point k = (1, 0, −0.5) to a point near k = (0, 0.5, 0). The least direct gap is 4.93 eV, at a point near k = (0.03, 1, −0.42). Spin–orbit coupling, which is left out, may narrow this gap. In our tests on 266 insulators with bismuth, pooled over methods from PBE and r²SCAN to hybrids and G₀W₀, it took 0.45 eV off the gap in the median, and up to 1.7. On this structure r²SCAN's gap is 2.98 eV, and its least direct gap is 3.10 eV. Here k is in the reciprocal axes of the conventional cell. r²SCAN0 is meant for wide gaps. In our tests, those that it put under 5 eV were 0.8 eV too wide on average."]}, "run_times": {"this_calculation": ["The learned potential PET-OMat, first guess at the structure, which DFT may not use (38 atoms): 11 s on 4 vCPUs (AMD EPYC).", "r²SCAN single point, 3 runs (38 atoms): from 26 s (4×4×4 k-mesh) to 32 s (3×3×3 k-mesh, spin-polarised) on 16 vCPUs (AMD EPYC), summing to 85 s.", "r²SCAN single point (38 atoms, 2×2×2 k-mesh): 17 s on 4 vCPUs (AMD EPYC).", "r²SCAN relaxation (38 atoms, 3×3×3 k-mesh, 8 steps): 32 s on 16 vCPUs (AMD EPYC).", "r²SCAN0 relaxation (38 atoms, 2×2×2 k-mesh, 8 steps): 3.9 min on 16 vCPUs (Intel Xeon).", "r²SCAN single point with band energies, 3 runs (38 atoms, 3×3×3 k-mesh): from 18 s (bands at 15 k-points) to 39 s (bands at 61 k-points) on 16 vCPUs (AMD EPYC), summing to 85 s.", "r²SCAN0 single point with band energies (38 atoms, 3×3×3 k-mesh, bands at 3 k-points): 91 s on 32 vCPUs (AMD EPYC).", "Together these used 2.8 vCPU-hours."]}}